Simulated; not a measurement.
{"formula": "V", "space_group": "Im-3m", "property": "the elastic constants, and the bulk, shear and Young's moduli", "method": {"name": "small strains, starting from the crystal as relaxed in r²SCAN", "program": "VASP 6.6.1", "run_in": "r²SCAN", "as_run": ["VASP strained the relaxed crystal, in r²SCAN."], "in_general": "The cell is strained slightly along each independent direction, its atoms are relaxed, and the elastic constants are read from the stresses, in the ground state's own method and magnetic order. The moduli are Hill's means for a dense polycrystal at 0 K. They say how a perfect crystal gives at first, and nothing of when it yields or breaks. Our DFT code, VASP or ABINIT gives the forces and stresses, and our own scripts fit the constants to them. Outside our DFT code they also relax the atoms, and they correct VASP's stress for its cutoff."}, "notes": ["VASP strained the relaxed crystal, in r²SCAN."], "caution": "Some of these results are doubtful; see the notes after them.", "structure": {"cell": {"a": 2.982}, "sites": [["V", "2a", 0, 0, 0]], "relaxed_in": "r²SCAN", "starting_structure": "a measured one from the Crystallography Open Database"}, "values": {"bulk_modulus_in_GPa": 193, "shear_modulus_in_GPa": 28, "Young's_modulus_in_GPa": 80}, "notes_on_the_results": {"notes": ["Elastic constants in GPa (atoms relaxed under strains of about 2%): C₁₁ = 274, C₁₂ = 152, C₄₄ = 15.5.", "A polycrystal, by Hill's mean: bulk modulus 193 GPa, shear modulus 27.8 GPa, Young's modulus 79.6 GPa, Poisson's ratio 0.43. The crystal is so anisotropic that the mean is only a rough guide, since Reuss's and Voigt's bounds put the shear modulus between 22.0 and 33.6 GPa."]}, "run_times": {"this_calculation": ["The learned potential PET-OMat, finite-difference Hessian to precondition DFT's relaxation, 2 runs (1 atom): 1 s each on 4 vCPUs (AMD EPYC).", "VASP, r²SCAN relaxation in a fixed cell for the elastic constants, 2 runs (1 atom, 31×31×31 k-mesh, 1 step): 99 s to 2.2 min each on 16 vCPUs.", "Together these used 63 vCPU-minutes."]}}